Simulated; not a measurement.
{"material": "amorphous Zr₀.₈Hf₀.₂O₂ on GaN", "family": "amorphous insulators on GaN and silicon carbide", "design": {"channel": "GaN", "host": "Zr", "guest": "Hf", "share": 0.2, "nitrogen": 0}, "what": "one cell of amorphous Zr₀.₈Hf₀.₂O₂", "formula": "Hf7Zr28O70", "method": "Quenched from the melt with the learned potential PET-MAD, which also gave the vibrations, and relaxed with its cell in r²SCAN (our DFT code). The gap with vibrations is from one snapshot, so its difference from the gap at rest is noisy. A gap is at Γ. It passes over one filled level for every 20 anions, and up to as many empty ones that are spread over fewer than ten atoms. The optical permittivity is from r²SCAN in VASP.", "check_against_measurements": {"summary": "Barriers for holes were compared with 18 photoemission values from three groups, mostly of simple oxides on GaN. A change of insulator within one group's values was 0.63 eV off, against 1.03 eV for predicting no change, but among the metal oxides alone it was hardly better than predicting no change. Barriers for electrons failed the same check (1.6 eV off, no better than no change), and oxynitrides, the interface's own dipole and the other properties are unchecked.", "properties": {"barrier for holes": {"bar": "missed, with an error in a change of 0.63 eV, where 0.5 was allowed and predicting no change gives 1.03", "least_change_taken_as_resolved": "0.65 eV"}}, "failed": {"barrier for electrons": "an error in a change of 1.63 eV, against a bar of 0.50 and 1.60 for predicting no change"}}, "caveats": ["The hybrid's gaps of these glasses can miss those of real films by about 2 eV either way. Silica's is 9.9 eV against a measured 8.9 (Afanas'ev and Stesmans, 2000), and MgO's barriers on GaN are 2.3 eV for holes and 0.1 for electrons, against a measured 1.2 and 2.8 (Supardan and colleagues, 2019)."], "caution": "Some of these results are doubtful; see the notes after them.", "quench_ps": 14.1, "partly_crystallised": false, "density_g_cm3": 6.106, "optical_permittivity_zz": 4.471, "gap_ev": {"r2scan": 4.142, "hse06": 5.205, "dielectric_dependent_pbe0": 5.722, "dielectric_dependent_pbe0_with_vibrations": 5.58}, "cations": {"Hf": {"anions_around": 6.571, "median_bond_angstrom": 2.121}, "Zr": {"anions_around": 6.821, "median_bond_angstrom": 2.139}}, "largest_force_left_ev_angstrom": 0.039, "structure_from_learned_potential": {"lattice_angstrom": [[11.143, 0.0, 0.0], [0.0, 11.143, 0.0], [0.0, 0.0, 11.143]], "sites_fractional": [["O", 0.8216, 0.1848, 0.6283], ["Hf", 0.8849, 0.1241, 0.4754], ["Zr", 0.4344, 0.5747, 0.9788], ["O", 0.3033, 0.104, 0.5174], ["Zr", 0.3134, 0.7638, 0.5203], ["Zr", 0.9731, 0.1701, 0.7454], ["O", 0.1836, 0.9939, 0.9607], ["O", 0.7389, 0.5855, 0.2344], ["O", 0.4479, 0.0089, 0.3214], ["O", 0.1803, 0.6606, 0.3637], ["O", 0.447, 0.4104, 0.4806], ["O", 0.4435, 0.6699, 0.6624], ["O", 0.3179, 0.3196, 0.6568], ["Zr", 0.5426, 0.8481, 0.0284], ["O", 0.6707, 0.2657, 0.0889], ["Zr", 0.5314, 0.8128, 0.7266], ["Hf", 0.1456, 0.5828, 0.8679], ["Zr", 0.0803, 0.3668, 0.2873], ["Hf", 0.3561, 0.0532, 0.9545], ["Zr", 0.596, 0.6931, 0.301], ["O", 0.8348, 0.7261, 0.0407], ["O", 0.0753, 0.1968, 0.912], ["O", 0.7155, 0.3582, 0.2965], ["O", 0.8694, 0.2972, 0.83], ["O", 0.0974, 0.5497, 0.699], ["Zr", 0.6267, 0.4361, 0.1435], ["Zr", 0.3292, 0.2884, 0.1542], ["O", 0.1602, 0.9308, 0.1942], ["O", 0.1381, 0.4055, 0.4621], ["Zr", 0.7869, 0.8006, 0.5216], ["O", 0.5269, 0.0433, 0.0357], ["O", 0.4725, 0.9568, 0.8236], ["O", 0.4201, 0.9005, 0.5988], ["O", 0.1482, 0.4169, 0.9396], ["O", 0.7569, 0.4947, 0.7672], ["Zr", 0.9097, 0.8571, 0.877], ["O", 0.0421, 0.1318, 0.5598], ["Zr", 0.0927, 0.5827, 0.5116], ["Zr", 0.3617, 0.5246, 0.3625], ["O", 0.1208, 0.2633, 0.1352], ["O", 0.0752, 0.7593, 0.888], ["O", 0.365, 0.875, 0.0319], ["O", 0.1895, 0.2079, 0.349], ["Zr", 0.6772, 0.1181, 0.977], ["Zr", 0.0772, 0.0935, 0.0822], ["O", 0.532, 0.5159, 0.2893], ["O", 0.6873, 0.8489, 0.6583], ["O", 0.7093, 0.1385, 0.3828], ["O", 0.4673, 0.2667, 0.2712], ["Zr", 0.2448, 0.2998, 0.8285], ["O", 0.706, 0.6369, 0.4575], ["O", 0.5425, 0.1726, 0.5611], ["O", 0.9812, 0.926, 0.0348], ["O", 0.271, 0.6663, 0.9769], ["O", 0.9299, 0.6931, 0.5625], ["Zr", 0.9109, 0.5691, 0.7057], ["O", 0.9645, 0.5362, 0.3447], ["Zr", 0.9144, 0.6074, 0.1675], ["Zr", 0.9772, 0.3565, 0.9803], ["O", 0.9609, 0.5371, 0.8925], ["O", 0.2911, 0.1044, 0.1442], ["O", 0.5478, 0.4005, 0.7246], ["Zr", 0.7565, 0.5937, 0.9242], ["O", 0.2537, 0.433, 0.2476], ["O", 0.8991, 0.2006, 0.0599], ["O", 0.4344, 0.436, 0.0876], ["O", 0.6402, 0.1829, 0.8211], ["O", 0.3478, 0.2416, 0.9736], ["O", 0.1049, 0.2894, 0.7061], ["O", 0.5026, 0.6857, 0.1161], ["Hf", 0.1797, 0.8225, 0.0294], ["Zr", 0.7063, 0.3188, 0.7142], ["Zr", 0.8404, 0.9075, 0.1482], ["O", 0.6054, 0.5077, 0.9689], ["O", 0.8317, 0.7154, 0.7952], ["O", 0.6954, 0.3723, 0.5277], ["O", 0.9417, 0.049, 0.229], ["O", 0.8672, 0.9503, 0.4691], ["O", 0.4259, 0.7003, 0.376], ["O", 0.9297, 0.2644, 0.3512], ["O", 0.5686, 0.7253, 0.8918], ["O", 0.7475, 0.9391, 0.9674], ["O", 0.0825, 0.7121, 0.1452], ["Zr", 0.2748, 0.0441, 0.3251], ["Hf", 0.4117, 0.481, 0.6559], ["Hf", 0.57, 0.2866, 0.4253], ["Zr", 0.1875, 0.2467, 0.541], ["O", 0.6393, 0.848, 0.4121], ["O", 0.2915, 0.5661, 0.5299], ["O", 0.9037, 0.7855, 0.277], ["O", 0.8093, 0.473, 0.0543], ["O", 0.308, 0.1222, 0.7849], ["O", 0.0105, 0.4553, 0.1398], ["Zr", 0.0899, 0.8047, 0.3055], ["Hf", 0.6168, 0.9929, 0.3156], ["O", 0.2207, 0.8941, 0.4101], ["O", 0.9128, 0.4631, 0.5612], ["Zr", 0.808, 0.2083, 0.2171], ["O", 0.6451, 0.8484, 0.1889], ["Zr", 0.7965, 0.485, 0.4203], ["Zr", 0.4209, 0.0772, 0.6492], ["O", 0.7216, 0.0524, 0.1722], ["O", 0.3266, 0.4939, 0.8247], ["O", 0.1581, 0.7436, 0.5867], ["O", 0.9418, 0.9952, 0.7789]]}, "structure_after_r2scan": {"lattice_angstrom": [[10.966, 0.281, -0.234], [0.281, 10.917, -0.321], [-0.234, -0.321, 11.206]], "sites_fractional": [["O", 0.8349, 0.1815, 0.6008], ["Hf", 0.9079, 0.1187, 0.4455], ["Zr", 0.408, 0.5507, 0.0016], ["O", 0.3404, 0.117, 0.5081], ["Zr", 0.3186, 0.7861, 0.544], ["Zr", 0.9825, 0.1661, 0.7275], ["O", 0.1659, 0.9903, 0.9689], ["O", 0.7253, 0.5912, 0.2336], ["O", 0.4392, 0.9314, 0.2847], ["O", 0.145, 0.6843, 0.3744], ["O", 0.4328, 0.3978, 0.4822], ["O", 0.466, 0.6783, 0.6663], ["O", 0.3392, 0.3004, 0.6729], ["Zr", 0.5271, 0.831, 0.0282], ["O", 0.6664, 0.2595, 0.0728], ["Zr", 0.566, 0.8185, 0.7341], ["Hf", 0.1376, 0.5778, 0.873], ["Zr", 0.0802, 0.3755, 0.2885], ["Hf", 0.341, 0.0358, 0.9605], ["Zr", 0.5808, 0.719, 0.3053], ["O", 0.8232, 0.7209, 0.0409], ["O", 0.0839, 0.203, 0.8934], ["O", 0.7133, 0.3556, 0.2893], ["O", 0.8582, 0.2722, 0.8233], ["O", 0.0946, 0.5588, 0.6997], ["Zr", 0.6314, 0.4436, 0.1403], ["Zr", 0.3277, 0.2718, 0.1629], ["O", 0.1595, 0.9353, 0.2096], ["O", 0.1442, 0.4183, 0.4643], ["Zr", 0.7943, 0.8238, 0.4993], ["O", 0.5124, 0.0303, 0.0729], ["O", 0.5018, 0.9519, 0.8672], ["O", 0.4376, 0.9203, 0.6306], ["O", 0.1641, 0.4137, 0.946], ["O", 0.7588, 0.4832, 0.7612], ["Zr", 0.9041, 0.8692, 0.8583], ["O", 0.0639, 0.1367, 0.5389], ["Zr", 0.091, 0.6043, 0.5208], ["Zr", 0.3657, 0.5315, 0.372], ["O", 0.1331, 0.2684, 0.1283], ["O", 0.0656, 0.7556, 0.8923], ["O", 0.3458, 0.8523, 0.0127], ["O", 0.1975, 0.21, 0.341], ["Zr", 0.6374, 0.0979, 0.9604], ["Zr", 0.0799, 0.0884, 0.1059], ["O", 0.5353, 0.5136, 0.3077], ["O", 0.7047, 0.8722, 0.6465], ["O", 0.7169, 0.1354, 0.3633], ["O", 0.4732, 0.1904, 0.2854], ["Zr", 0.2433, 0.2829, 0.831], ["O", 0.6983, 0.6634, 0.4538], ["O", 0.5761, 0.1896, 0.5681], ["O", 0.9692, 0.9346, 0.0295], ["O", 0.2422, 0.6459, 0.0194], ["O", 0.926, 0.7022, 0.5686], ["Zr", 0.9033, 0.568, 0.7018], ["O", 0.95, 0.5284, 0.3412], ["Zr", 0.9054, 0.6089, 0.1756], ["Zr", 0.9879, 0.3535, 0.9812], ["O", 0.961, 0.5229, 0.8856], ["O", 0.286, 0.0904, 0.144], ["O", 0.5524, 0.4082, 0.7223], ["Zr", 0.7433, 0.5867, 0.9173], ["O", 0.2612, 0.4304, 0.2563], ["O", 0.9221, 0.2071, 0.0717], ["O", 0.4392, 0.4146, 0.1065], ["O", 0.6006, 0.1684, 0.7984], ["O", 0.3512, 0.227, 0.9834], ["O", 0.1113, 0.296, 0.6959], ["O", 0.4895, 0.6753, 0.1237], ["Hf", 0.1582, 0.8186, 0.0441], ["Zr", 0.703, 0.2999, 0.7013], ["Zr", 0.8393, 0.886, 0.1432], ["O", 0.5889, 0.5067, 0.9697], ["O", 0.8156, 0.7136, 0.7967], ["O", 0.6937, 0.3872, 0.524], ["O", 0.9435, 0.0365, 0.248], ["O", 0.9324, 0.9371, 0.4616], ["O", 0.419, 0.7121, 0.3911], ["O", 0.939, 0.2647, 0.3355], ["O", 0.5899, 0.7214, 0.8922], ["O", 0.7459, 0.9483, 0.9306], ["O", 0.0398, 0.7464, 0.1599], ["Zr", 0.2949, 0.0346, 0.3302], ["Hf", 0.4109, 0.4909, 0.6636], ["Hf", 0.579, 0.2854, 0.4251], ["Zr", 0.2018, 0.255, 0.5339], ["O", 0.6506, 0.889, 0.3901], ["O", 0.2955, 0.585, 0.5357], ["O", 0.8727, 0.7848, 0.2934], ["O", 0.8089, 0.4697, 0.0523], ["O", 0.3118, 0.1017, 0.7894], ["O", 0.0257, 0.4692, 0.1359], ["Zr", 0.0636, 0.8437, 0.333], ["Hf", 0.5913, 0.0177, 0.2663], ["O", 0.2208, 0.9116, 0.429], ["O", 0.9089, 0.4685, 0.5513], ["Zr", 0.8054, 0.2047, 0.2031], ["O", 0.6461, 0.8442, 0.1729], ["Zr", 0.7829, 0.4958, 0.4155], ["Zr", 0.4464, 0.1103, 0.6623], ["O", 0.7284, 0.0465, 0.1437], ["O", 0.3262, 0.5115, 0.8266], ["O", 0.1667, 0.765, 0.6104], ["O", 0.956, 0.9907, 0.7572]]}, "notes_on_the_results": {"known_limit": "Against 12 measured cases on GaN and SiC, ten of this method's conduction edges were within about 0.8 eV, as often high as low. MgO's was about 3 eV too low, and that of an oxide of Al and Ti 1.5 eV too high. So a change in the barrier for electrons between insulators was no better than predicting none. "}, "run_times": ["r²SCAN and HSE06 on the channel's crystal in our DFT code (4 atoms): 11 s on 16 vCPUs (Intel Xeon).", "melt, quench and vibrations of the glass with PET-MAD, 6 runs (105 atoms): 776 to 2,480 s each on 4 vCPUs (AMD EPYC, Intel Xeon).", "r²SCAN relaxation of the glass in our DFT code, 6 runs (105 atoms): 126 to 591 s each on 16 vCPUs (AMD EPYC, Intel Xeon).", "levels of the glass in our DFT code, once with HSE06 and twice with dielectric-dependent PBE0, 6 runs (105 atoms): 230 to 538 s each on 16 vCPUs (AMD EPYC, Intel Xeon).", "melt and quench of the insulator on the channel with PET-MAD, 10 runs (282 atoms): 993 to 2,951 s each on 16 vCPUs (AMD EPYC).", "r²SCAN relaxation of the stack in our DFT code, 10 runs (372 atoms): 330 to 698 s each on 16 vCPUs (AMD EPYC, Intel Xeon)."]}